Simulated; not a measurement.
{"formula": "Ti3VGa2N2", "space_group": "P3m1", "property": "Bader charges", "method": {"name": "r²SCAN, with Bader's analysis of the density", "program": "our DFT code", "known_error": "In our tests on over 100 crystals, our DFT code's and VASP's mean charges of an element differed by 0.01 e in the median, and by about 0.3 e at most, in perchlorates, where our DFT code's match a calculation with all the electrons."}, "notes": ["Sites are numbered by element in the order of the structure's list, and are given only where an element's atoms differ by 0.05 e or more.", "A Bader charge is not an oxidation state: in a salt it's usually smaller, and in an alloy it also counts how the atoms share the space.", "Our own script averages the atoms' charges, and gives any maximum of the density on a bond between two like atoms of a non-metal or metalloid to those atoms.", "Electrons between the atoms, as in an electride, count as an atom's unless the density has a maximum there.", "The remaining notes are on the crystal's structure and ground state.", "r²SCAN can give a metal moments that are too large, or that the real one lacks, and can choose the wrong order."], "structure": {"cell": {"a": 2.975, "c": 13.148}, "sites": [["Ti", "1a", 0, 0, 0], ["Ti", "1a", 0, 0, 0.3298], ["Ti", "1b", "1/3", "2/3", 0.5069], ["V", "1b", "1/3", "2/3", 0.8305], ["Ga", "1a", 0, 0, 0.6719], ["Ga", "1b", "1/3", "2/3", 0.165], ["N", "1c", "2/3", "1/3", 0.4181], ["N", "1c", "2/3", "1/3", 0.9136]], "relaxed_in": "r²SCAN", "starting_structure": "a calculated one, made by putting other elements into a structure from the Materials Project or the Crystallography Open Database and relaxing it with the learned potential PET-OMat"}, "values": {"mean_charges_e": {"Ti": 1.45, "V": 1.21, "Ga": -0.92, "N": -1.86}, "charges_of_unlike_sites_e": {"Ga1": -0.85, "Ga2": -1.0, "N1": -1.9, "N2": -1.82}, "mean_basin_volumes_Å3": {"Ti": 9.6, "V": 10.0, "Ga": 20.0, "N": 10.9}}, "ground_state": {"method": "r²SCAN", "program": "our DFT code", "energy_above_hull_meV_per_atom": 24, "magnetic_order": "antiferromagnetic"}, "run_times": {"this_property": ["Our DFT code, r²SCAN single point with Bader charges (16 atoms, 432 k-points, spin-polarised): 87 s on 16 vCPUs (AMD EPYC)."]}}